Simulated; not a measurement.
{"formula": "SrNi2P2", "space_group": "I4/mmm", "property": "pair of antisites", "of": {"defect": "Ni and Sr on each other's sites", "ends_as": "another defect, in which an exchanged atom lies far from the site that it was given", "charge": 0}, "method": {"name": "r²SCAN supercell, relaxed in a fixed cell", "program": "dft", "known_error": "It wasn't checked against measurement; in our tests larger cells changed it by up to 0.52 eV, and may change it by more where the two atoms aren't neighbours or leave their sites."}, "notes": ["Two nearby atoms of unlike elements, from among Ni and Sr, were exchanged in a supercell of 60 atoms that repeats every 11.0 Å, and all atoms were relaxed in the fixed cell."], "caution": "Some of these results are doubtful; see the notes after them.", "structure": {"cell": {"a": 3.887, "c": 11.105}, "sites": [["Sr", "2a", 0, 0, 0], ["Ni", "4d", 0, 0.5, 0.25], ["P", "4e", 0, 0, 0.3485]], "relaxed_in": "r²SCAN", "starting_structure": "a calculated one from the Materials Project"}, "values": {"energy_to_exchange_two_nearby_atoms_eV": 5.04}, "ground_state": {"method": "r²SCAN", "program": "dft", "energy_above_hull_meV_per_atom": 0, "magnetic_order": "none"}, "notes_on_the_results": {"notes": ["The pair is Ni–Sr (3.39 Å), whose exchange takes 5.04 eV.", "The exchanged Sr ends 1.3 Å and the exchanged Ni ends 1.4 Å from the site that it was given, so the energy is that of what the swap turns into, and not of a plain pair of antisites. The distances that shorten by 0.4 Å or more, to under 3.6 Å, are 2 Ni–Sr from 3.39 to 2.72 Å, 1 Ni–Sr from 3.89 to 2.76 Å, 1 Ni–Sr from 3.39 to 2.94 Å, 1 Ni–Sr from 3.89 to 3.11 Å, 2 Ni–P from 3.22 to 2.26 Å, 1 P–P from 3.37 to 2.10 Å and 9 more, which may include new bonds. In all, 4 Ni, 1 Sr and 3 P move by 0.6 to 1.4 Å.", "The final run's finer k-points lowered the swap's energy by 0.10 eV, which is included. A learned potential (PET-OMat) gave DFT its first guess. It also pushed the atoms around this pair to look for other minima, and the lowest that it reached in that way led DFT to the form that counts.", "The remaining notes are on the crystal's structure and ground state.", "The crystal's relaxation began in space group Immm with 15 atoms in the primitive cell, and ended within 0.03 Å of the higher symmetry of space group I4/mmm."]}, "run_times": {"this_property": ["The learned potential PET-OMat, relaxations of a supercell with an antisite pair (60 atoms, 1 defect position): 66 s on 16 vCPUs (AMD EPYC).", "r²SCAN relaxation in a fixed cell, 3 runs (60 atoms, 16 k-points): from 94 s (7 steps) to 4.3 min (18 steps) on 16 vCPUs, summing to 7.8 min.", "r²SCAN single point, 5 runs (60 atoms): from 89 s (16 k-points, spin-polarised) to 6.2 min (144 k-points) on 16 vCPUs (Intel Xeon), summing to 13 min.", "r²SCAN single point, 2 runs (5 atoms): 7 s (192 k-points) and 15 s (1,728 k-points) on 4 vCPUs (Intel Xeon).", "Together these used 5.8 vCPU-hours.", "Its runs, timed or not, include those on the perfect crystal."]}}